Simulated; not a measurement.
{"formula": "V6InSi", "space_group": "Pm-3", "property": "optical response and colour of a metal", "method": {"name": "r²SCAN", "program": "dft", "known_error": "In our tests on 21 metals, its reflectance near 633 nm missed the measured one by 4 percentage points in the median, but by 19 to 28 in copper, TiN and AuAl₂, and in an earlier test by 38 in VN."}, "notes": ["The spectrum is that of independent particles, without local fields or spin–orbit coupling. The free electrons' damping isn't calculated, but taken as 0.1 eV. The transitions between bands are smeared by 0.1 eV, and their lifetimes, which would smooth peaks and dips, are left out.", "A reflectance is a flat surface's at normal incidence, and the colour is that of its mirror reflection in daylight. They and ε are means over polarisations. The film is free-standing and has that mean ε, and the sunlight is AM1.5G. The sphere is far smaller than the wavelength, and a value for a range is a mean over photon energy.", "These are the figures of the magnetic order that is given, and can change much with that order. The plasma energy and colour can be far off if the moments are false. Its magnetic order, with its orbitals, has less symmetry than the structure, and so adds to any difference between polarisations. Domains, or warmth, would average that part out.", "The lowest plasmon is taken as the first energy at which ε₁ rises through zero with an ε₂ under 2, or under 5 if that zero is sharp. The strongest peak of energy loss can lie far higher. Over 8 eV ε₁ often grazes zero, so the plasmon can be many eV wide, and another zero could have counted. Its energy hasn't been tested against measurement.", "The remaining notes are on the crystal's structure and ground state.", "r²SCAN can give a metal moments that are too large, or that the real one lacks, and can choose the wrong order."], "caution": "The crystal's structure or ground state is in some doubt; see the notes after the results.", "structure": {"cell": {"a": 4.83}, "sites": [["V", "6f", 0.2655, 0, 0.5], ["In", "1a", 0, 0, 0], ["Si", "1b", 0.5, 0.5, 0.5]], "relaxed_in": "r²SCAN", "starting_structure": "a guess, made by putting other elements into a structure that a learned potential had relaxed, and scaling its cell"}, "values": {"unscreened_plasma_energy_of_free_electrons_eV": 2.16, "lowest_plasmon_eV": 18.89, "interband_onset_eV": null, "reflectance_percent": {"450 nm": 56, "550 nm": 58, "633 nm": 59, "650 nm": 59}, "permittivity_at_633_nm": {"ε1": -0.02, "ε2": 28}, "interband_ε2": {"0.5 eV": 95, "0.75 eV": 63, "1 eV": 48, "1.25 eV": 39, "1.5 eV": 31, "2 eV": 27, "3 eV": 19, "5 eV": 9.2}, "plasmonic_quality_−ε1/ε2_at_633_nm": 0.0, "colour_CIELAB": {"L*": 81, "a*": 0, "b*": 1, "C*": 1}, "sunlight_absorbed_by_an_opaque_piece_percent": 38, "daylight_through_a_10_nm_film_percent": 17, "width_of_hyperbolic_range_eV": null, "absorption_of_a_small_sphere_in_water_um2_per_um3": {"400 to 700 nm": 11, "700 to 1350 nm": 4.1}, "mean_interband_ε2_from_800_to_2500_nm": 52}, "ground_state": {"method": "r²SCAN", "program": "dft", "energy_above_hull_meV_per_atom": 105, "magnetic_order": "antiferromagnetic", "kind_of_order_is_decided_in_this_method": false}, "notes_on_the_results": {"notes": ["The free electrons' plasma energy is 2.16 eV (2.3 along b, 2.1 along a and 2.1 along c). The mean ε₁ first rises through zero at 1.47 eV, but with an ε₂ of 31 that is too damped to count as a plasmon. The lowest zero that is sharp, or has little loss, is the plasmon at 18.89 eV.", "The mean ε₂ of the transitions between bands is already over 1 at 0.3 eV, the lowest energy that is looked at, so no onset is given. A clear window, in which it stays under 1 just above the plasmon, is looked for only where the plasmon lies under 5 eV.", "At 633 nm, by axis, ε is −2.9 + 28i along b, −0.63 + 27i along c and 3.5 + 28i along a. Depending on the polarisation, the reflectance runs from 57 to 61%, a contrast of 4 points.", "The absorption of a small sphere of it in water has no strong, clear peak between 0.5 and 5 eV, but rises to 58 μm² per μm³ by 5 eV. The sphere's plasmon needs ε₁ near −3.5 and a small ε₂.", "From 1.69 eV to 2.25 eV, ε₁ is negative for one polarisation and positive for another, and that is the widest of several such stretches. But to count as hyperbolic it has to be larger in size than ε₂ in both, and no such range is 0.05 eV wide. Within that stretch it comes nearest at 2.00 eV, where ε is −2.9 + 27i along b and 3.0 + 28i along a.", "The order of its spins splits polarisations that the structure makes alike, so its contrast between polarisations and any hyperbolic range may owe something to that order, and aren't given as values.", "The remaining notes are on the crystal's structure and ground state.", "The magnetic order is undecided, since the lowest states are too close to rank with confidence.", "In its magnetic order, a distortion strains the crystal by up to 0.7% and shifts atoms by up to 0.02 Å, which is averaged out in the structure that is given."]}, "run_times": {"this_property": ["r²SCAN single point with independent-particle optics (16 atoms, 432 k-points, 228 bands, k·p interpolation between the k-points, spin-polarised): 3.5 min on 16 vCPUs (AMD EPYC)."]}}